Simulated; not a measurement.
{"formula": "C4H2KN5O6", "space_group": "P2_1/c", "property": "relaxed structure and formation energy", "method": {"name": "r²SCAN+rVV10", "program": "dft", "known_error": "On molecular and organic crystals with hydrogen in our tests, none with a Hubbard U, it put 14 formation energies 0.1 eV per atom below their measured enthalpies, and made volumes 5% too small, on average. Its competing phases and elements may have used any of our builds. Put on one zero, their energies agreed within 0.13 meV per atom in nine of ten, but about one magnetic run in fifty ended in another state."}, "notes": ["The hull is built from a list of measured and predicted phases of these elements, in the same method. Most of those were relaxed by a learned potential and then loosely by DFT, which in a few left the potential's cell as it was.", "An organic compound can lie far above the hull and still keep, since its bonds change only over high barriers.", "The groups are judged by their atoms' distances, and leave out bonds to metals.", "A label such as C1 counts that element's sites, in the structure's order.", "The formation energy is relative to bcc K, graphite, O₂ molecules, N₂ molecules and H₂ molecules.", "Our list of phases has no other structure of this formula, so none was compared.", "The gap in r²SCAN+rVV10 is typically 20 to 30% too narrow, by our tests."], "structure": {"cell": {"a": 7.799, "b": 7.685, "c": 13.489, "beta": 96.31}, "sites": [["K", "4e", 0.2165, 0.0663, 0.0848], ["C", "4e", 0.0736, 0.5493, 0.1428], ["C", "4e", 0.2574, 0.5721, 0.1655], ["C", "4e", 0.3563, 0.5754, 0.2602], ["C", "4e", 0.3819, 0.5993, 0.1011], ["O", "4e", 0.0615, 0.7357, 0.5297], ["O", "4e", 0.0913, 0.2114, 0.7178], ["O", "4e", 0.1501, 0.5258, 0.364], ["O", "4e", 0.161, 0.5879, 0.8013], ["O", "4e", 0.1807, 0.1406, 0.4468], ["O", "4e", 0.4062, 0.5987, 0.4296], ["N", "4e", 0.0055, 0.589, 0.8123], ["N", "4e", 0.02, 0.1543, 0.4247], ["N", "4e", 0.3004, 0.566, 0.3568], ["N", "4e", 0.4646, 0.1119, 0.3424], ["N", "4e", 0.4761, 0.0977, 0.2455], ["H", "4e", 0.3694, 0.6123, 0.0212], ["H", "4e", 0.3439, 0.1178, 0.3666]], "relaxed_in": "r²SCAN+rVV10", "before_relaxation": {"source": "a measured one from the Crystallography Open Database", "space_group": "P2_1/c", "cell": {"a": 7.844, "b": 7.876, "c": 13.548, "beta": 96.88}, "sites": [["K", "4e", 0.2165, 0.0689, 0.0852], ["C", "4e", 0.0721, 0.5565, 0.1411], ["C", "4e", 0.2563, 0.5779, 0.1642], ["C", "4e", 0.3565, 0.5813, 0.2577], ["C", "4e", 0.3786, 0.6004, 0.0999], ["O", "4e", 0.0577, 0.7249, 0.5343], ["O", "4e", 0.09, 0.2025, 0.7122], ["O", "4e", 0.1523, 0.5327, 0.3616], ["O", "4e", 0.1608, 0.5816, 0.8048], ["O", "4e", 0.1833, 0.1478, 0.4467], ["O", "4e", 0.4089, 0.5974, 0.4279], ["N", "4e", 0.0063, 0.5818, 0.8161], ["N", "4e", 0.0217, 0.1614, 0.4231], ["N", "4e", 0.3019, 0.5699, 0.3551], ["N", "4e", 0.4672, 0.1129, 0.3449], ["N", "4e", 0.4767, 0.1005, 0.2471], ["H", "4e", 0.3577, 0.6061, 0.0294], ["H", "4e", 0.368, 0.122, 0.3667]]}}, "values": {"formation_energy_eV_per_atom": -0.266, "energy_above_hull_meV_per_atom": 688, "cohesive_energy_eV_per_atom": 4.57, "band_gap_eV": 2.05, "gap_is_direct": false, "least_direct_gap_eV": 2.07, "density_g_per_cm3": 2.11, "volume_Å3_per_atom": 11.16, "magnetic_order": "none", "covalent_groups_of_non_metals_per_formula_unit": {"C4H2N5O6": 1}, "dimensions_of_bonding": 3, "is_polar": false, "nearest_neighbours_Å": {"N–H": 1.03, "C–H": 1.08, "O–N": 1.23, "N–N": 1.32, "C–N": 1.33, "C–C": 1.39, "K–O": 2.68}, "neighbours": {"K": "9 O at 2.68 to 3.22 Å and 1 N at 2.81 Å [2 more N at 3.30 to 3.37 Å]", "C1 and C3": "2 N at 1.33 to 1.42 Å and 1 C at 1.42 to 1.44 Å", "C2": "3 C (1 at 1.39, 1 at 1.42 and 1 at 1.44 Å)", "C4": "1 H at 1.08 Å, 1 N at 1.35 Å and 1 C at 1.39 Å (N–C–C 107°)", "O1 and O6": "1 N at 1.24 to 1.26 Å and 2 K at 2.68 to 2.98 Å", "O2 and O5": "1 N at 1.25 to 1.26 Å and 1 K at 2.73 to 2.92 Å", "O3": "1 N at 1.23 Å and 2 K at 3.03 and 3.05 Å", "O4": "1 N at 1.24 Å and 1 K at 3.22 Å", "N1, N2 and N3": "2 O at 1.23 to 1.26 Å and 1 C at 1.37 to 1.42 Å", "N4": "1 H at 1.03 Å, 1 N at 1.32 Å and 1 C at 1.35 Å (N–N–C 113°)", "N5": "1 N at 1.32 Å, 1 C at 1.33 Å (N–N–C 104°) and 1 K at 2.81 Å", "H1": "1 C at 1.08 Å", "H2": "1 N at 1.03 Å, facing 1 O at 1.77 Å (N–H···O 160°)"}, "shortest_distances_of_other_pairs_Å": {"K–K": 4.0}, "lowest_mixture_of_other_formulas": [{"formula": "KHCO3", "space_group": "P-1", "share_of_atoms": 0.333, "formation_energy_eV_per_atom": -1.664, "structure_is_from": "the Materials Project"}, {"formula": "N2", "space_group": "P4_2/mnm", "share_of_atoms": 0.222, "formation_energy_eV_per_atom": -0.047, "structure_is_from": "the Materials Project"}, {"formula": "C3H3O3N3", "space_group": "C2/c", "share_of_atoms": 0.222, "formation_energy_eV_per_atom": -0.711, "structure_is_from": "the Materials Project"}, {"formula": "CO2", "space_group": "Pa-3", "share_of_atoms": 0.167, "formation_energy_eV_per_atom": -1.384, "structure_is_from": "the Materials Project"}, {"formula": "C", "share_of_atoms": 0.056}], "energy_above_that_mixture_meV_per_atom": 688}, "measured": ["Measured at 110 K: a = 7.844 Å, b = 7.876 Å, c = 13.548 Å and β = 96.88° (Lei et al., Dalton transactions, 2020; COD 7703656). The relaxed volume is 3.3% smaller. In the measured cell, the relaxed fractional coordinates put every atom but H within 0.12 Å of its measured place, and every H within 0.20 Å. A measured place of H is often rough, above all where it was found with X-rays, which hardly see H and put it too near the atom that it is bonded to.", "Measured: volume 11.54 Å³/atom (110 K, diffraction)."], "notes_on_the_results": {"notes": ["DFT reaches this structure both by itself and after a learned potential has taken the relaxation's first steps. No distortion of lower symmetry was looked for, except any that an order of spins or orbitals brings, so the crystal may be unstable against one.", "No moments survive from a start with parallel spins.", "The band gap is indirect, from a point near k = (0.22, 0, 0.33) to Γ. At their nearest, the two edges' k-points lie 0.25 Å⁻¹ apart. The least direct gap lies at Γ. Here k is in the reciprocal axes of the conventional cell."]}, "run_times": {"relaxation_and_ground_state": ["The learned potential PET-MAD, first guess at the structure, which DFT may not use (72 atoms): 38 s on 4 vCPUs (AMD EPYC).", "r²SCAN+rVV10 single point, 3 runs (72 atoms): from 16 s (12 k-points, spin-polarised) to 23 s (60 k-points) on 16 vCPUs (AMD EPYC), summing to 60 s.", "r²SCAN+rVV10 relaxation, 2 runs (72 atoms, 13 steps): 27 s (8 k-points) and 35 s (12 k-points) on 16 vCPUs (AMD EPYC).", "r²SCAN+rVV10 single point with band energies, 2 runs (72 atoms, 12 k-points): 10 s (bands at 17 k-points) and 32 s (bands at 43 k-points) on 16 vCPUs (AMD EPYC).", "Together these used 46 vCPU-minutes."]}}